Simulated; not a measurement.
{"formula": "ZnGaCrO4", "space_group": "Imma", "property": "electronic permittivity and Born charges", "method": {"name": "HSE06 perturbation theory, with the ions held, on the structure from r²SCAN+U (U = 1 eV on Cr), in its magnetic order and averaged over that order's domains", "program": "dft", "known_error": "In our tests of HSE06 on 15 magnetic insulators, beside four in which it gave no value or didn't finish, the electronic permittivity was typically 6% from the measured one, and no crystal's mean error was much over 10%, except in two compounds of Eu, whose values were 20 and 51% too high."}, "notes": ["The indices and the reflectance, at normal incidence, hold well below the gap and above the vibrations, and the polarisability is by Clausius and Mossotti's relation. A single permittivity is a mean over directions, and the single index and the reflectance follow from the mean electronic permittivity. The principal indices are listed lowest first, and the birefringence is their spread.", "Tensors have x along a and y in the plane of a and b, and a Born tensor is that of the atom at its site's listed position, with a row for each direction of the field. An element's sites are numbered in the structure's order.", "The structure's stability wasn't tested in HSE06.", "The remaining notes are on the crystal's structure and ground state.", "In our tests on oxides, the gap in r²SCAN with a U missed measured ones by 0.5 eV on average, and was about as often too wide as too narrow.", "r²SCAN+U can choose the wrong magnetic order, or give one to a crystal that really has none."], "caution": "Some of these results are doubtful; see the notes after them.", "values": {"electronic_permittivity": 4.0, "refractive_index": 2.0, "principal_refractive_indices": [1.976, 2.0, 2.026], "birefringence": 0.051, "reflectance_below_the_gap": 0.111, "electronic_polarisability_Å3_per_formula_unit": 8.64, "electronic_permittivity_tensor": [[3.9, 0, 0], [0, 4.11, 0], [0, 0, 4.0]], "born_charges_e": [{"site": "Zn", "mean": 2.31, "tensor": [[2.4, 0, 0], [0, 2.2, 0], [0, 0, 2.32]]}, {"site": "Ga", "mean": 3.14, "tensor": [[3.4, 0, 0.69], [0, 2.86, 0], [0.75, 0, 3.16]]}, {"site": "Cr", "mean": 2.91, "tensor": [[2.31, 0, 0], [0, 3.52, 0.55], [0, 0.49, 2.89]]}, {"site": "O1", "mean": -2.1, "tensor": [[-1.86, 0, 0], [0, -2.08, 0.09], [0, 0.14, -2.35]]}, {"site": "O2", "mean": -2.08, "tensor": [[-2.2, 0, 0.11], [0, -2.2, 0], [0.06, 0, -1.84]]}]}, "structure": {"cell": {"a": 5.895, "b": 5.868, "c": 8.363}, "sites": [["Zn", "4e", 0, 0.25, 0.6248], ["Ga", "4c", 0.25, 0.25, 0.25], ["Cr", "4a", 0, 0, 0], ["O", "8h", 0, 0.023, 0.2383], ["O", "8i", 0.2288, 0.25, 0.0129]], "relaxed_in": "r²SCAN+U (U = 1 eV on Cr)", "starting_structure": "a calculated one from the Alexandria database"}, "ground_state": {"method": "r²SCAN+U", "program": "dft", "energy_above_hull_meV_per_atom": 4, "magnetic_order": "antiferromagnetic"}, "notes_on_the_results": {"notes": ["Those differ slightly, which adds to the error of any difference between the runs, and can by itself fail a check.", "The field's k-mesh was a little too coarse. So HSE06's response is corrected by half of the change that PBEsol+U shows from that mesh to a converged one, since HSE06's electronic permittivity changed by about that share in our tests. Uncorrected, the mean electronic permittivity is 3.98."]}, "run_times": {"this_property": ["HSE06 single point (28 atoms, 15 k-points, spin-polarised): 36 s on 16 vCPUs (Intel Xeon).", "HSE06 DFPT permittivity and Born charges with their ground state (28 atoms, 15 k-points, spin-polarised): 12 min on 32 vCPUs (Intel Xeon).", "PBEsol+U single point (28 atoms, 32 k-points, spin-polarised): 21 s on 4 vCPUs (AMD EPYC).", "PBEsol+U single point (28 atoms, 160 k-points, spin-polarised): 20 s on 16 vCPUs (Intel Xeon).", "PBEsol+U single point with band energies, 2 runs (28 atoms, 160 k-points, spin-polarised): 32 s (bands at 31 k-points) and 38 s (bands at 81 k-points) on 16 vCPUs (Intel Xeon).", "PBEsol+U DFPT permittivity and Born charges with their ground state (28 atoms, 15 k-points, spin-polarised): 1.8 min on 16 vCPUs (Intel Xeon).", "PBEsol+U DFPT permittivity and Born charges with their ground state (28 atoms, 64 k-points, further k-points of its own for the field's response, spin-polarised): 2.0 min on 16 vCPUs (Intel Xeon).", "Together these used 8.0 vCPU-hours."]}}